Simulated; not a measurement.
{"formula": "Na2Ba2UO2S4", "space_group": "P-1", "property": "point defect", "of": {"defect": "Na vacancy"}, "method": {"name": "DD-RSH-CAM supercell at one k-point, with the atoms held where r²SCAN left them after a search in PBEsol, and corrected for its size", "program": "VASP 6.6.1, with our DFT code for the band gap and the permittivities, and pydefect 0.10.1 for the correction"}, "notes": ["Charges from +1 to −1 were calculated, in a supercell of 55 atoms whose images lie 10.6 Å apart. There, at one mean-value k-point, away from Γ, VASP relaxed eight defect structures with PBEsol, and then, with r²SCAN, the best at each charge that the defect held. A relaxation stops, often at its first step in the second functional, once it is predicted to gain under 4 meV more in the first or 8 meV in the second, and that gain is counted. One that runs out of steps may have up to 50 meV left. The size correction (after Kumagai and Oba) uses a static permittivity of 10.6 to 15.3 by axis.", "The remaining notes are on the crystal's structure and ground state.", "The gap in r²SCAN is typically 20 to 30% too narrow, by our tests."], "caution": "Some of these results are doubtful; see the notes after them.", "structure": {"cell": {"a": 6.394, "b": 6.744, "c": 6.793, "alpha": 81.21, "beta": 67.13, "gamma": 72.77}, "sites": [["Na", "2i", 0.1291, 0.4063, 0.2104], ["Ba", "2i", 0.4187, 0.8095, 0.3247], ["U", "1a", 0, 0, 0], ["O", "2i", 0.2353, 0.0845, 0.0445], ["S", "2i", 0.1016, 0.1988, 0.6177], ["S", "2i", 0.319, 0.6576, 0.8196]], "relaxed_in": "r²SCAN", "starting_structure": "a measured one from the Crystallography Open Database"}, "values": {"host_band_gap_eV": 3.66, "stable_charges": [0, -1], "further_charges_may_be_stable": true, "transition_levels": [{"charges": "0/-1", "above_valence_band_eV": 0.87, "below_conduction_band_eV": 2.79}]}, "ground_state": {"method": "r²SCAN", "program": "our DFT code", "energy_above_hull_meV_per_atom": 0, "magnetic_order": "none"}, "notes_on_the_results": {"notes": ["VASP then ran DD-RSH-CAM on three of the defect's structures and on the perfect cell, with the atoms held. Those are the states that were stable in r²SCAN or might become so, and the hybrid hasn't tested any other charge. The valence-band top is the perfect cell's highest level, moved by r²SCAN's step from its k-point to the true top, and the gap of 3.7 eV is DD-RSH-CAM's by our DFT code. These values leave out spin–orbit coupling, which narrows the ground state's gap by 0.07 eV. DD-RSH-CAM's share of exact exchange falls from 100% at short range to 21% at long range, which is the inverse of the crystal's electronic permittivity, and is half way between at 0.4 Å. Where a band edge is made of f levels, DD-RSH-CAM's gap can be far too wide. In our tests of CeO₂ and ThO₂, whose f shells are empty, it is 5.0 and 7.3 eV, where HSE06 gives 3.6 and 6.1.", "As the Fermi level rises through the gap, the defect's charge goes from 0 to −1. (0/−1) lies 0.87 eV above the valence-band top and 2.79 eV below the conduction-band bottom. No positive state was found to be stable in the gap (but no starting structure put a second hole into the first one's distortion).", "Counting from the valence-band top, the study from r²SCAN's energies, in HSE06's gap of 2.6 eV, has (0/−1) at 0.64 eV. That puts (0/−1) 1.92 eV below HSE06's conduction-band bottom. That study's energy at a charge of 0 isn't plain r²SCAN's, whose self-interaction tends to spread a carrier. The trapped hole's energy is taken from its orbital, as calculated in the same structure without that carrier.", "At a charge of −1, its nearest O (at first 2.39 Å away) moves about 0.1 Å outwards, and its 2 nearest S (at first 2.81 to 2.87 Å away) move about 0.05 Å outwards. At a charge of 0, with one unpaired electron and 85% of the atoms' spin on two S, its nearest O (at first 2.39 Å away) moves about 0.05 Å outwards, and its 2 nearest S (at first 2.81 to 2.87 Å away) move about 0.1 Å outwards.", "With self-interaction taken out, the study in r²SCAN traps a hole 0.64 eV from the valence-band top, at a charge of 0. Methods can differ by half an eV or more on such a carrier, even on one structure.", "Much of the conduction-band bottom lies on U, whose 5f levels r²SCAN misplaces, so the defect's levels are less sure than usual."], "on_the_method": {"known_error": "This sort of defect wasn't checked systematically, but donors' levels deeper than 0.1 eV were 0.4 eV from measured ones on average, and anion vacancies' 0.2 eV."}}, "run_times": {"this_property": ["Our DFT code, r²SCAN DFPT permittivity and Born charges with their ground state (11 atoms, 120 k-points, 288-point k-mesh for the field's response in a reduced basis, 8×8×8 k-mesh for the sum of the electric susceptibility): 3.5 min on 16 vCPUs (AMD EPYC).", "Our DFT code, RPA@r²SCAN dielectric matrix at one q-point with its ground state (11 atoms, 4 k-points, 1,074 empty bands, 150 eV screening cutoff): 41 s on 16 vCPUs (Intel Xeon).", "Our DFT code, DD-RSH-CAM single point (11 atoms, 75 k-points): 99 s on 32 vCPUs (Intel Xeon).", "Our DFT code, DD-RSH-CAM's screened stand-in single point with band energies (11 atoms, 75 k-points, bands at 4 k-points): 2.4 min on 32 vCPUs (Intel Xeon).", "Our DFT code, r²SCAN single point (11 atoms, 36 k-points): 7 s on 4 vCPUs (AMD EPYC).", "Our DFT code, HSE06 single point with band energies (11 atoms, 75 k-points, bands at 4 k-points): 3.0 min on 32 vCPUs (AMD EPYC).", "Our DFT code, r²SCAN single point with band energies (11 atoms, 80 k-points, bands at 4 k-points): 20 s on 4 vCPUs (AMD EPYC).", "Our DFT code, r²SCAN DFPT Γ-point phonons, permittivity and Born charges with their ground state (11 atoms, 120 k-points, 288-point k-mesh for the field's response in a reduced basis, 8×8×8 k-mesh for the sum of the electric susceptibility): 7.3 min on 16 vCPUs (AMD EPYC).", "pydefect, finite-size charge corrections, 18 runs: 2 to 3 s each on 4 vCPUs, summing to 41 s.", "Its runs, timed or not, include those on the perfect crystal, and the semilocal search for the defect's structures."]}}